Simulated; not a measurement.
{"formula": "Cs3IBr2", "space_group": "P-3m1", "property": "relaxed structure and formation energy", "method": {"name": "r²SCAN+rVV10", "program": "dft"}, "notes": ["A learned potential took the relaxation's first steps, and DFT finished it. No distortion of lower symmetry was looked for, except any that an order of spins or orbitals brings, so the crystal may be unstable against one.", "The values with spin–orbit coupling rest on a further run, with no atom moved. All the others leave it out.", "The hull is built from a list of measured and predicted phases of these elements, in the same method. Most of those were relaxed by a learned potential and then loosely by DFT, which in a few left the potential's cell as it was.", "A label such as Cs1 counts that element's sites, in the structure's order.", "The formation energy is relative to bcc Cs, solid I₂ and solid Br₂.", "Our list of phases has no other structure of this formula, so none was compared.", "The gap of a halide in r²SCAN+rVV10 is typically 25 to 35% too narrow, by our tests.", "With spin–orbit coupling a gap in r²SCAN+rVV10 is usually too narrow, so it needn't be nearer the real one than the gap without."], "values": {"formation_energy_eV_per_atom": -1.93, "energy_above_hull_meV_per_atom": 44, "cohesive_energy_eV_per_atom": 3.05, "band_gap_eV": 4.38, "gap_is_direct": true, "least_direct_gap_eV": 4.38, "density_g_per_cm3": 3.79, "volume_Å3_per_atom": 50.01, "magnetic_order": "none", "formation_energy_with_spin_orbit_eV_per_atom": -1.924, "band_gap_with_spin_orbit_eV": 4.09, "least_direct_gap_with_spin_orbit_eV": 4.09, "dimensions_of_bonding": 3, "is_polar": false, "nearest_neighbours_Å": {"Cs–Br": 3.62, "Cs–I": 3.81}, "neighbours": {"Cs1": "6 Br at 3.62 Å [CsBr₆ octahedron]", "Cs2": "3 Br at 3.63 Å and 3 I at 3.81 Å [CsBr₃I₃ octahedron]", "I": "6 Cs at 3.81 Å", "Br": "6 Cs (3 at 3.62 and 3 at 3.63 Å)"}, "lowest_mixture_of_other_formulas": [{"formula": "CsBr", "space_group": "Pm-3m", "share_of_atoms": 0.667, "formation_energy_eV_per_atom": -2.06, "structure_is_from": "the Materials Project"}, {"formula": "CsI", "space_group": "Pm-3m", "share_of_atoms": 0.333, "formation_energy_eV_per_atom": -1.802, "structure_is_from": "the Materials Project"}], "energy_above_that_mixture_meV_per_atom": 44}, "structure": {"cell": {"a": 5.211, "c": 12.759}, "sites": [["Cs", "1a", 0, 0, 0], ["Cs", "2d", "1/3", "2/3", 0.3171], ["I", "1b", 0, 0, 0.5], ["Br", "2d", "1/3", "2/3", 0.8416]], "relaxed_in": "r²SCAN+rVV10", "before_relaxation": {"source": "a calculated one from the Open Quantum Materials Database", "space_group": "P-3m1", "cell": {"a": 5.264, "c": 13.127}, "sites": [["Cs", "1a", 0, 0, 0], ["Cs", "2d", "1/3", "2/3", 0.3181], ["I", "1b", 0, 0, 0.5], ["Br", "2d", "1/3", "2/3", 0.8407]]}}, "notes_on_the_results": {"notes": ["The relaxed crystal is itself among the listed phases, one from OQMD.", "No moments survive from a start with parallel spins.", "The band gap is direct, at Γ."], "on_the_method": {"known_error": "On compounds with a large volume per atom in our tests, it missed measured formation enthalpies by 0.06 eV per atom and volumes by 1.7% on average. Its competing phases and elements may have used any of our builds. Put on one zero, their energies agreed within 0.13 meV per atom in nine of ten, but about one magnetic run in fifty ended in another state."}}, "run_times": {"relaxation_and_ground_state": ["The learned potential PET-MAD, first guess at the structure, which DFT may not use (6 atoms): 11 s on 4 vCPUs (AMD EPYC).", "r²SCAN+rVV10 single point, 2 runs (6 atoms, 36 k-points): 5 s (spin-polarised) and 5 s on 4 vCPUs (AMD EPYC).", "r²SCAN+rVV10 relaxation (6 atoms, 36 k-points, 6 steps): 12 s on 4 vCPUs (AMD EPYC).", "r²SCAN+rVV10 relaxation (6 atoms, 144 k-points, 3 steps): 8 s on 16 vCPUs (AMD EPYC).", "r²SCAN+rVV10 single point with band energies, 2 runs (6 atoms, 36 k-points): 6 s (bands at 3 k-points) and 12 s (bands at 51 k-points) on 4 vCPUs.", "r²SCAN+rVV10+SOC single point with band energies, 2 runs (6 atoms, 36 k-points): 7 s (bands at 8 k-points) and 7 s (with a search for the band edges over many further k-points) on 16 vCPUs (AMD EPYC).", "Together these used 9.3 vCPU-minutes."]}}